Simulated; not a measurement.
{"material": "amorphous Ge₅Se₆₃Te₃₂", "nominal_atomic_percent": {"Ge": 5.0, "Se": 63.0, "Te": 32.0}, "how_its_cells_were_made": "A learned potential (a NEP) cooled 6 melts of about 100 atoms (starting temperature 1200 K) at 0.7 K/ps, under 0.3 GPa, and another, PET-MAD, annealed them. VASP, in r²SCAN+rVV10 without spin, then relaxed each glass's atoms and volume at 0 K. The melts were cooled under a load, which was chosen to bring six trial glasses near their measured densities. So fast a quench leaves more disorder than a real glass has, and the composition may really crystallise or unmix.", "cell": "Number 2 of 6. One cell's values scatter about the glass's.", "atoms_in_the_cell": {"Ge": 5, "Se": 63, "Te": 32}, "structure": {"method": "A learned potential's quench, last relaxed in r²SCAN+rVV10 by our DFT code.", "cubic_cell_side_angstrom": 14.831, "positions_angstrom": {"Ge": [[2.19, 4.55, 6.9], [5.23, 13.6, 8.01], [10.26, 14.76, 13.85], [8.04, 2.51, 13.83], [13.81, 14.46, 8.51]], "Se": [[6.63, 13.0, 9.86], [9.77, 9.96, 3.4], [0.13, 12.42, 7.94], [3.35, 11.89, 3.41], [1.18, 8.57, 6.54], [1.75, 8.32, 13.61], [12.21, 9.51, 6.55], [10.62, 3.51, 3.05], [2.5, 6.18, 10.47], [6.43, 0.54, 6.89], [0.22, 5.48, 7.85], [12.24, 14.55, 12.54], [7.43, 4.79, 13.97], [12.76, 0.29, 3.23], [5.01, 11.6, 6.71], [3.3, 4.98, 1.48], [8.99, 10.6, 9.77], [8.96, 3.05, 8.47], [7.72, 7.96, 0.4], [0.8, 9.12, 9.98], [4.51, 9.52, 10.62], [12.03, 4.79, 6.35], [2.61, 9.19, 8.39], [0.34, 10.0, 3.96], [1.67, 3.71, 4.71], [4.66, 2.35, 13.93], [6.65, 8.53, 7.62], [2.06, 14.51, 13.17], [12.35, 3.13, 9.83], [10.02, 8.5, 10.1], [3.65, 0.43, 5.04], [3.79, 2.7, 4.39], [14.79, 0.55, 10.4], [4.13, 5.96, 6.81], [8.18, 5.69, 2.71], [3.1, 14.44, 8.73], [6.41, 4.17, 2.75], [11.45, 14.07, 9.02], [6.38, 8.23, 9.89], [8.89, 11.08, 13.25], [2.92, 12.07, 5.69], [2.87, 2.74, 8.27], [10.47, 13.51, 1.04], [1.95, 12.55, 9.48], [13.99, 6.09, 4.3], [0.48, 1.33, 13.69], [10.29, 2.23, 14.5], [8.31, 14.22, 12.59], [12.79, 2.64, 2.83], [1.12, 5.39, 0.69], [1.34, 14.4, 2.02], [8.33, 0.74, 8.34], [7.15, 2.45, 4.19], [13.56, 8.09, 0.99], [3.93, 12.49, 0.18], [12.35, 8.99, 10.18], [6.42, 1.38, 0.36], [7.83, 4.39, 10.04], [13.64, 1.25, 6.78], [13.66, 5.4, 12.39], [4.03, 7.61, 13.69], [9.85, 7.56, 14.42], [7.97, 1.56, 11.66]], "Te": [[5.51, 10.71, 1.0], [7.01, 13.42, 3.41], [8.68, 0.79, 2.86], [5.3, 3.57, 9.11], [4.29, 7.34, 1.37], [9.15, 5.93, 12.47], [1.12, 1.98, 1.28], [8.44, 10.48, 7.3], [0.03, 3.1, 9.21], [4.95, 12.02, 11.45], [14.79, 0.12, 4.74], [9.78, 3.71, 5.52], [1.03, 4.48, 11.81], [14.53, 11.97, 0.08], [11.94, 12.31, 11.38], [13.43, 10.38, 2.22], [13.04, 8.34, 12.55], [8.06, 6.72, 5.07], [12.68, 11.88, 5.71], [4.01, 14.28, 2.54], [0.58, 7.2, 2.69], [11.58, 5.3, 8.76], [3.15, 7.69, 5.2], [11.46, 8.38, 4.36], [1.58, 10.34, 12.07], [10.59, 13.39, 6.69], [8.15, 12.19, 1.05], [4.56, 5.05, 11.37], [4.03, 0.86, 11.98], [6.87, 9.7, 13.39], [7.35, 9.26, 4.27], [12.23, 10.84, 13.85]]}}, "density": {"method": "The volume that VASP's r²SCAN+rVV10 gave after the learned potential's quench.", "known_error": "It was about 4% under the measured density in 32 chalcogenide glasses and films.", "g_per_cm3": 4.8}, "thermal_conductivity": {"method": "Calculated by the harmonic theory of Allen and Feldman, in r²SCAN+rVV10 without spin, by our plane-wave PAW DFT code. That relaxed the cell's atoms again at its volume, to 0.003 eV/Å, and found its force constants by perturbation theory, at 300 eV and Γ. They were interpolated to 4×4×4 wavevectors, with the long-ranged forces of the Born charges. A mode's diffusivity sums its couplings to the others by the heat flux, and we gave that sum's delta function a Gaussian's standard deviation of 0.31 meV, which is four spacings of the lower half of the modes. The modes have Bose–Einstein statistics, and the structure is frozen at every temperature. Anharmonicity, the long free paths of sound waves, any electrons' heat and a film's interfaces are left out.", "known_error": "It usually reads low, and it failed its check on changes. For about 35 chalcogenide glasses and films at room temperature, it gave a median of about 0.75 of the measured value, and 0.6 to 1.15 for eight in ten. Most bulk selenides read about 0.7, as did Ge₂Sb₂Te₅, the best-measured film, while one laboratory's films and two Te-rich glasses mostly read high. It followed the changes among bulk Ge–Ga–Se glasses, but among like tellurides it did worse than assuming none. Other temperatures are unchecked, and many such glasses soften or crystallise below 600 K.", "at_300_k_w_per_m_k": 0.128, "along_x_y_and_z_at_300_k_w_per_m_k": [0.124, 0.133, 0.128], "by_temperature_w_per_m_k": {"100 K": 0.121, "150 K": 0.125, "200 K": 0.127, "250 K": 0.128, "300 K": 0.128, "400 K": 0.129, "500 K": 0.129, "600 K": 0.129}}, "dielectric_response": {"method": "Perturbation theory in r²SCAN+rVV10 by our DFT code, on one shifted k-point, with the ions' part from the harmonic modes at Γ. One soft mode can dominate that part in a cell.", "known_error": "These weren't checked against measurements, and defect levels in a quenched cell's gap can inflate them. In 99 chalcogenide cells the electronic constant was a median 6% above that of a method in VASP, and the static one 9%. In this cell, the program warned that the k-points may be too few for this response.", "electronic_dielectric_constant": 10.8, "static_dielectric_constant": 19.6, "mean_born_charges_e": {"Ge": 2.4, "Se": -0.74, "Te": 1.09}}, "run_times": ["r²SCAN+rVV10 relaxation, perturbation theory with a field and Allen–Feldman sums in our DFT code (100 atoms): 2,172 s on 16 vCPUs (AMD EPYC)."]}